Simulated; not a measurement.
{"formula": "CuAlSeS", "space_group": "I2_12_12_1", "property": "orbital make-up of the electronic states", "method": {"name": "r²SCAN, with Löwdin's projections of the states", "program": "our DFT code", "known_error": "In our tests on 61 crystals, our DFT code and VASP agreed within 0.05 eV on a centre and 1 point on a share nine times in ten, but another choice of orbitals often changes a share by 10 to 60% of itself, and typically moves a centre by 0.1 eV, or by 0.3 for an early metal's d and 0.7 for a metal's p."}, "notes": ["Our DFT code projects the states on free atoms' orbitals, made orthogonal by Löwdin's method, and our own script averages over energy, so counts and shares are approximate.", "A shell's centre is the mean energy of the middle 80% of its filled states, over all its element's atoms, and its marks are the means around their 10% and 90% points. Its count includes its share of the bonds, so a formally empty shell has one too.", "Energies are from the valence-band top, and states are counted down to −12 eV, or −17 for Al 3p, Se 4p and S 3p. A shell may have gaps between its marks, so its centre is a mean and needn't be a level. Weight in a distant band can pull a mark far out, and the centre too.", "The shares of the highest filled and the lowest empty state are means over any states that are degenerate with them. Those within 0.3 eV can differ, since a flatter band nearby can outweigh that state.", "These states are calculated without spin–orbit coupling, which would split Se 4p.", "The remaining notes are on the crystal's structure and ground state.", "r²SCAN puts Cu's and Ag's filled d levels too high, so such a compound's gap is typically 0.6 to 1.1 eV too narrow, and can close."], "caution": "Some of these results are doubtful; see the notes after them.", "values": {"filled_shells": {"Cu 3d": {"electrons_per_atom": 9.8, "centre_eV": -1.55, "lower_mark_eV": -3.6, "upper_mark_eV": -0.6}, "Al 3p": {"electrons_per_atom": 1.6, "centre_eV": null, "lower_mark_eV": null, "upper_mark_eV": -2.1}, "Se 4p": {"electrons_per_atom": 4.8, "centre_eV": -3.67, "lower_mark_eV": -6.0, "upper_mark_eV": -0.8}, "S 3p": {"electrons_per_atom": 4.8, "centre_eV": -4.36, "lower_mark_eV": -6.4, "upper_mark_eV": -1.5}}, "shares_within_0.3_eV_of_the_valence_band_top_percent": {"Cu 3d": 55, "Se 4p": 24, "S 3p": 16, "Al 3p": 2, "the rest": 4}, "shares_within_0.3_eV_of_the_conduction_band_bottom_percent": {"Al 3p": 23, "S 3p": 5, "Cu 3d": 4, "Se 4p": 1, "the rest": 68}, "shares_of_the_highest_filled_state_percent": {"Cu 3d": 52, "S 3p": 24, "Se 4p": 21, "the rest": 3}, "shares_of_the_lowest_empty_state_percent": {"Al 3p": 11, "Cu 3d": 3, "S 3p": 2, "the rest": 84}}, "structure": {"cell": {"a": 5.446, "b": 5.435, "c": 10.767}, "sites": [["Cu", "4c", 0, 0.25, 0.1395], ["Al", "4c", 0, 0.25, 0.6297], ["Se", "4b", 0.25, 0.4978, 0], ["S", "4a", 0.2614, 0, 0.25]], "relaxed_in": "r²SCAN", "starting_structure": "a calculated one from the Materials Project"}, "ground_state": {"method": "r²SCAN", "program": "our DFT code", "energy_above_hull_meV_per_atom": 9, "magnetic_order": "none"}, "notes_on_the_results": {"notes": ["Part of Al 3p lies far down, among the s bands, which pull its lower mark down to −14.1 eV, and can pull its centre too, which comes out at −7.13 eV, so neither is given as a value.", "The rest of the states lies in shells that aren't named, such as most elements' outer s, or in no orbital, as between the atoms. At the conduction-band bottom it is so large that the named shells are a poor description. Most metals' empty p shells aren't projected on, so their neighbours' counts and shares take in part of that weight."]}, "run_times": {"this_property": ["Our DFT code, r²SCAN single point with density of states (8 atoms, 5×5×5 k-mesh, 12×12×12 k-mesh for the density of states): 23 s on 16 vCPUs (Intel Xeon)."]}}